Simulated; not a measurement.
{"formula": "Ag2MoI4O14", "space_group": "C2/c", "property": "the gap and the moments in a hybrid functional", "method": {"name": "a hybrid functional, starting from the crystal as relaxed in r²SCAN", "program": "dft", "settings": {"hybrid": "r2SCANh"}, "run_in": "r²SCANh", "as_run": ["The DFT code calculated the crystal as relaxed in r²SCAN, with no atom moved, in r²SCANh, which has 10% exact exchange at every range, with the rest of exchange and correlation from r²SCAN."], "in_general": "Bands and any moments are made self-consistent in the hybrid from the ground state's magnetic order, with atoms held and without spin–orbit coupling. The less a crystal screens, the more exact exchange it needs. In our tests against 125 nonmagnetic solids' measured gaps, HSE06 was mostly nearer where PBE0 gave under 5 eV, which averaged 0.5 too wide. PBE0 was nearer above. Beyond 6.5 eV both fell short. The DFT code gives the levels and the moments, and our own scripts find the band edges among them."}, "notes": ["The DFT code calculated the crystal as relaxed in r²SCAN, with no atom moved, in r²SCANh, which has 10% exact exchange at every range, with the rest of exchange and correlation from r²SCAN."], "values": {"band_gap_by_r²SCANh_in_eV": 2.91}, "structure": {"cell": {"a": 12.571, "b": 5.702, "c": 17.516, "beta": 99.07}, "sites": [["Ag", "8f", 0.1747, -0.0014, 0.4615], ["Mo", "4e", 0, 0.9264, 0.25], ["I", "8f", 0.0435, 0.4134, 0.5886], ["I", "8f", 0.2125, 0.5048, 0.8265], ["O", "8f", 0.0128, 0.151, 0.8592], ["O", "8f", 0.0493, 0.3062, 0.9976], ["O", "8f", 0.1093, 0.1107, 0.2552], ["O", "8f", 0.1146, 0.3707, 0.7491], ["O", "8f", 0.1224, 0.3899, 0.3907], ["O", "8f", 0.1619, 0.2553, 0.5681], ["O", "8f", 0.2362, 0.2547, 0.1213]], "relaxed_in": "r²SCAN", "starting_structure": "a measured one from the Crystallography Open Database"}, "notes_on_the_results": {"notes": ["Band gap (r²SCANh): 2.91 eV, indirect, from the zone-boundary point k = (1, 0, 0) to a point near k = (0.07, 0.46, −0.01). The least direct gap is 3.03 eV, at a point near k = (0.78, 0.03, −0.05). r²SCAN's own gap is 2.12 eV, and its least direct gap is 2.23 eV. Here k is in the reciprocal axes of the conventional cell."]}, "run_times": {"this_calculation": ["r²SCANh single point with band energies (42 atoms, 15 k-points, bands at 8 k-points): 59 s on 32 vCPUs (AMD EPYC)."]}}